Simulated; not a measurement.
{"compound": "Ga2(C6H12NO)2(Me)4", "formula": "C16H36Ga2N2O2", "g_per_mol": 427.9, "ligands_with_charges_guessed_from_their_bond_lengths": {"C6H12NO": "CC([O-])=NC(C)(C)C, bound by 1 N and 1 O to 2 metal atoms in the start", "Me": "[CH3-], bound by 1 C in the start"}, "crystal": "This packing is hypothetical. The start is the measured structure of Al2(C6H12NO)2(Me)4 (at 293 K, Bor-Hunn Huang et al., 2002, doi:10.1021/ic011072+; COD 4327514), with its Al replaced by Ga. A real crystal of the compound, if there is one, may pack or join in another way, which would probably make it less volatile. As it's used here, it's in C2/m and is made of molecules, with 1 C16H36Ga2N2O2 in a primitive cell.", "method": "Plane-wave PAW DFT in VASP 6.6.1, at 520 eV, without spin–orbit coupling. rev-vdW-DF2 relaxed the crystal, with its cell and in its starting symmetry unless a mode at Γ proved clearly unstable, and the free molecule. r²SCAN-D4, r²SCAN+rVV10 and, in all but the dearest crystals, PBE0-D4 are single points on those structures. The compound is taken to stay this crystal and to evaporate whole: melting, other crystal forms, the loss of a ligand and decomposition weren't calculated, so a value doesn't show that it can be sublimed. Each molecule is in a cube that keeps it over 9 Å from its images, with a dipole correction. The crystal's k-mesh is 2×2×2 for its energies, in a primitive cell of 7.6×9.0×8.7 Å. PBE0's exact exchange is cut off at 7 Å in both phases. No other size of molecule was tried in the vapour. Every method shares rev-vdW-DF2's harmonic vibrations. The crystal has no thermal expansion or disorder, which overstates the entropy of sublimation and the pressure. The gas is ideal, with one conformer and any mirror image. Above its melting point the real pressure is the liquid's, which is lower. The vibrations come from finite differences, of 0.007 Å in the gas and 0.015 Å in the crystal, in a cell of 174 atoms at one k-point, with Phonopy and no dipole–dipole correction. Imaginary modes count as real, and none as under 8 cm⁻¹. By our own approximation, each group that can turn has a weak further spring, so that its entropy tends to a free rotor's and doesn't grow without limit.", "known_errors": ["In a check against measurements, rev-vdW-DF2 met our marks for enthalpies and temperatures, but missed our mark for changes between like compounds. They're mostly halides, carbonyls, cyclopentadienyls and β-diketonates, with no amide or alkoxide. Some vibrations, single points and gases' shapes were redone after its first scores.", "On 69 measured crystals the enthalpy's mean error was 13% in rev-vdW-DF2, 13% in r²SCAN-D4, 19% in r²SCAN+rVV10 and 11% in PBE0-D4, with biases of +8%, +3%, +17% and +3%. Part of that is the measurements', as two of one compound differ by 13% on average, in the 39 that have several. In rev-vdW-DF2 the change between 92 like pairs was off by 14 kJ/mol (81% of its mean size), with the right sign in 40 of the 53 changes of 10 kJ/mol or more.", "On 29, the kelvins at which a measured pressure is reached were off by 8%, 12%, 8% and 12%, in that order of methods, and the pressures by a mean 1.0, 1.6, 1.0 and 1.7 powers of ten. For the 16 metal-organics, hypothetical packings included, log10 of the calculated pressure over the measured one averaged +1.2, +1.9, +0.1 and +2.4, and 9 M(acac)3's entropies of sublimation were 12 to 20% too high, which r²SCAN+rVV10's high enthalpies offset.", "Hypothetical packings were off by 24% in 25 enthalpies and 15% in 6 temperatures, in rev-vdW-DF2. The worst temperature, ZrBr4's, was off by -44%.", "A second DFT program, our DFT code, repeated 44 early crystals' static energies on the same structures. It differed by a mean 1.5% in r²SCAN+rVV10, but was always lower in rev-vdW-DF2: by 4 to 7% for compounds with carbon, and by up to 18% for halides.", "In small crystals, 680 eV (six tested) or finer grids (five) moved the static energies by 0.6% at most. Another 3 Å on the least vacuum and the mesh's least repeat (eleven) moved them by up to 0.3%, or 2% in SbI3. A larger cell for the vibrations moved six crystals' entropies by up to 1.6%, and their lowest optical modes by up to 7%, but in 39 whose first cell had forces of over 0.04 eV/Å it moved the entropy by up to 6%, and in 17 of those a low mode by 10 to 58%. ", "For a random 30 early molecules of over 35 atoms, a longer search of the gas's shapes, from another seed, gained at most 0.6 kJ/mol (0.3% of the static energy). "], "spin": {"net_unpaired_electrons": "0", "about": "No other spin of the crystal's own molecule was calculated. The monomer's spin was chosen separately."}, "sublimation": [{"change": "Ga2(C6H12NO)2(Me)4, crystal → Ga2(C6H12NO)2(Me)4, gas", "static_energy_kJ_per_mol": {"rev-vdW-DF2": 123.9, "r²SCAN-D4": 113.8, "r²SCAN+rVV10": 127.2, "PBE0-D4": 111.1, "range": "16.1 kJ/mol, 14% of their mean size"}, "enthalpy_at_298_K_kJ_per_mol": {"rev-vdW-DF2": 117.2, "r²SCAN-D4": 107.0, "r²SCAN+rVV10": 120.5, "PBE0-D4": 104.4, "range": "16.1 kJ/mol, 14% of their mean size"}, "entropy_at_298_K_and_1_bar_J_per_mol_K": 258, "zero_point_change_kJ_per_mol": -5.1}, {"change": "1/2 Ga2(C6H12NO)2(Me)4, crystal → GaC8H18NO (the monomer), gas", "static_energy_kJ_per_mol": {"rev-vdW-DF2": 81.4, "r²SCAN-D4": 79.8, "r²SCAN+rVV10": 87.5, "PBE0-D4": 78.7, "range": "8.8 kJ/mol, 11% of their mean size"}, "enthalpy_at_298_K_kJ_per_mol": {"rev-vdW-DF2": 76.2, "r²SCAN-D4": 74.5, "r²SCAN+rVV10": 82.2, "PBE0-D4": 73.5, "range": "8.7 kJ/mol, 11% of their mean size"}, "entropy_at_298_K_and_1_bar_J_per_mol_K": 205, "zero_point_change_kJ_per_mol": -3.3}], "vapour_pressure_over_the_crystal": {"°C": [-25, 25, 75], "log10_Pa": {"r²SCAN-D4": [0.0, 2.7, 4.5], "r²SCAN+rVV10": [-1.6, 1.3, 3.4], "PBE0-D4": [0.2, 2.9, 4.7]}, "K_at_which_it_is_133_Pa_(1_Torr)": {"rev-vdW-DF2": 292, "r²SCAN-D4": 286, "r²SCAN+rVV10": 316, "PBE0-D4": 282, "range": "34 K, 12% of their mean size"}, "share_of_the_molecules_there": {"Ga2(C6H12NO)2(Me)4": {"rev-vdW-DF2": 2.7e-05, "r²SCAN-D4": 0.00067, "r²SCAN+rVV10": 0.00027, "PBE0-D4": 0.0011}, "GaC8H18NO (the monomer)": {"rev-vdW-DF2": 1.0, "r²SCAN-D4": 1.0, "r²SCAN+rVV10": 1.0, "PBE0-D4": 1.0}}}, "parts_of_the_first_static_energy_kJ_per_mol": {"parting_the_rigid_molecules_in_rev-vdW-DF2": 130.2, "their_relaxing_in_the_gas_in_rev-vdW-DF2": -6.2, "the_D4_term_of_r²SCAN-D4": 80.5, "the_D4_term_of_PBE0-D4": 128.1}, "in_rev-vdW-DF2": {"mean_bonds_Å": {"relaxed_crystal": {"Ga–N": 2.121, "Ga–O": 2.254, "Ga–C": 1.968}, "gas": {"Ga–N": 2.16, "Ga–O": 2.23, "Ga–C": 1.966}}, "crystal": {"stability": "In its first symmetry it had an imaginary mode at Γ, so it was pushed along that and relaxed again. That lowered it by 5.6 kJ/mol, and every value is of this lower form, of which the measured one may be an average.", "density_g_per_cm3": 1.339, "short_contacts_between_molecules_Å": {"C···H": 2.78, "H···H": 2.22, "C···C": 3.6, "Ga···C": 4.03}, "lowest_optical_modes_at_Γ_cm-1": "24 36 45 51 52 59 61 63 80 91 95 97", "space_group": "P-1", "hall_symbol": "-P 1", "cell_Å_and_degrees": [7.587, 8.683, 8.962, 68.729, 75.919, 79.488], "fractional_sites": "Ga 0.2894 0.0923 0.1051; O 0.5679 0.0790 0.0679; N 0.3969 0.2259 0.2133; C 0.5630 0.1708 0.1582; C 0.7420 0.1986 0.1828; C 0.4454 0.4704 0.2801; C 0.3361 0.2086 0.5002; C 0.1359 0.3931 0.3062; C 0.3339 0.3238 0.3239; C 0.1860 0.2579 0.9227; C 0.1924 0.9018 0.2901; H 0.7354 0.1928 0.3086; H 0.7807 0.3222 0.1007; H 0.8485 0.1042 0.1534; H 0.3754 0.5518 0.3513; H 0.4580 0.5452 0.1496; H 0.5834 0.4302 0.3076; H 0.2807 0.2776 0.5860; H 0.2513 0.1068 0.5320; H 0.4758 0.1537 0.5173; H 0.0512 0.2916 0.3352; H 0.1309 0.4767 0.1807; H 0.0754 0.4642 0.3895; H 0.0920 0.2050 0.8827; H 0.2982 0.3022 0.8195; H 0.1119 0.3650 0.9575; H 0.1305 0.8214 0.2507; H 0.3045 0.8268 0.3512; H 0.0883 0.9455 0.3797"}, "gas": {"Ga2(C6H12NO)2(Me)4": {"search": "The learned potential OrbMol-v2 relaxed 24 shaken starts, with any groups turned, and no other isomer tried. DFT relaxed the shape that it has in the crystal's start, and the potential's lowest. The second ended lower, by 0.7 kJ/mol.", "ligand_atoms_at_bonding_distance": "Ga has 2 C and 1 N and 2 O (×2)", "dipole_D": 0.45, "symmetry_within_0.3_Å": {"symmetry_number": 2, "is_chiral": true}, "lowest_modes_cm-1": "13 15 15 29 32 50 51 53 55 68 69 76", "structure_Å": "Ga -1.786 -0.140 0.246; Ga 1.783 0.286 -0.098; O -0.046 -0.613 1.204; O 0.033 1.215 -0.591; N -1.850 -1.765 1.667; N 1.850 1.736 -1.697; C -0.572 -1.610 1.882; C 0.565 1.922 -1.565; C 0.369 -2.373 2.771; C -0.378 2.804 -2.331; C -2.871 -2.608 3.770; C -2.368 -4.188 1.843; C -4.147 -2.450 1.631; C 4.162 1.760 -2.334; C 2.844 3.874 -2.481; C 2.414 1.966 -4.104; C -2.771 -2.757 2.242; C 2.780 2.348 -2.659; C -2.691 1.383 1.093; C -1.972 -1.055 -1.487; C 2.639 1.124 1.458; C 2.024 -1.427 -1.039; H -0.104 -3.199 3.308; H 0.812 -1.674 3.497; H 1.194 -2.765 2.157; H 0.100 3.366 -3.138; H -0.850 3.509 -1.629; H -1.182 2.180 -2.752; H -1.926 -2.851 4.276; H -3.648 -3.280 4.167; H -3.143 -1.573 4.030; H -2.287 -4.264 0.748; H -1.404 -4.486 2.279; H -3.128 -4.907 2.185; H -4.110 -2.539 0.535; H -4.460 -1.425 1.885; H -4.906 -3.150 2.012; H 4.927 2.169 -3.011; H 4.149 0.665 -2.442; H 4.448 2.002 -1.298; H 1.895 4.365 -2.735; H 3.089 4.121 -1.437; H 3.626 4.300 -3.130; H 3.182 2.336 -4.802; H 1.448 2.387 -4.415; H 2.358 0.871 -4.201; H -2.741 2.240 0.407; H -2.130 1.687 1.989; H -3.716 1.119 1.397; H -1.824 -0.361 -2.328; H -1.222 -1.857 -1.563; H -2.971 -1.507 -1.584; H 2.685 0.424 2.304; H 2.053 2.003 1.766; H 3.661 1.454 1.221; H 1.880 -2.283 -0.363; H 1.293 -1.505 -1.858; H 3.034 -1.495 -1.472"}, "GaC8H18NO (the monomer)": {"search": "The learned potential OrbMol-v2 relaxed 32 shaken starts, with its groups turned and its ligands swung about the metal. DFT relaxed the shape that it has in the crystal's start, and the potential's lowest. They ended within 0.3 kJ/mol. It had an imaginary mode, so it was pushed along that and it was relaxed again, which gained under 0.3 kJ/mol, if anything.", "net_unpaired_electrons": 0, "ligand_atoms_at_bonding_distance": "Ga has 2 C and 1 N and 1 O", "dipole_D": 3.06, "symmetry_within_0.3_Å": {"symmetry_number": 1}, "lowest_modes_cm-1": "38i 46 64 73 76 111 119 129 147 171 196 223", "structure_Å": "Ga 0.285 -0.698 1.129; O 0.069 1.311 1.427; N -0.144 0.375 -0.552; C -0.170 1.487 0.157; C -0.434 2.894 -0.297; C 0.699 0.896 -2.831; C -1.784 0.567 -2.408; C -0.198 -1.351 -2.213; C -0.360 0.161 -1.992; C 2.187 -1.183 1.223; C -1.295 -1.644 1.816; H -0.628 2.984 -1.369; H 0.434 3.516 -0.031; H -1.295 3.287 0.263; H 0.585 0.641 -3.896; H 1.708 0.597 -2.510; H 0.619 1.988 -2.737; H -1.962 0.304 -3.462; H -2.524 0.037 -1.789; H -1.957 1.647 -2.298; H -0.937 -1.909 -1.617; H 0.811 -1.678 -1.914; H -0.344 -1.607 -3.273; H 2.500 -1.338 2.266; H 2.805 -0.384 0.787; H 2.380 -2.116 0.672; H -1.202 -1.828 2.896; H -2.202 -1.047 1.640; H -1.415 -2.618 1.318"}}}, "doubts": ["Some of these results are doubtful; see the notes after them."], "notes_on_the_results": {"doubts": ["One k-point may be too few for the crystal's vibrations (its gap is 4.6 eV, and their cell has forces of up to 0.04 eV/Å), so the entropy and its lowest modes are less sure.", "Free GaC8H18NO (the monomer) has an imaginary mode, of 38i cm⁻¹, so the entropy is less sure."]}, "run_times": ["r²SCAN single point on a molecule, to choose its spin, in VASP, 2 runs (29 to 58 atoms): 35 to 77 s each on 16 vCPUs (AMD EPYC, Intel Xeon).", "rev-vdW-DF2 relaxation of a crystal and its cell in VASP, 2 runs (58 atoms): 390 to 539 s each on 16 vCPUs (AMD EPYC).", "rev-vdW-DF2 force constants of a crystal by finite differences in VASP, 4 runs (174 atoms): 2,895 to 6,403 s each on 16 vCPUs (AMD EPYC, Intel Xeon).", "phonons and free energies from the force constants, in Phonopy, 2 runs (58 atoms): 3 to 4 s each on 4 vCPUs (AMD EPYC, Intel Xeon).", "single points on a crystal, up to r²SCAN+rVV10, in VASP (58 atoms): 191 s on 16 vCPUs (AMD EPYC).", "single points on a crystal, up to PBE0, in VASP (58 atoms): 944 s on 16 vCPUs (AMD EPYC).", "rev-vdW-DF2 single point on a molecule in its crystal's shape, in VASP (58 atoms): 213 s on 16 vCPUs (AMD EPYC).", "a search of a molecule's shapes, with the learned potential OrbMol-v2, 3 runs (29 to 58 atoms): 112 to 236 s each on 8 vCPUs (AMD EPYC, Intel Xeon).", "rev-vdW-DF2 relaxation of a molecule in VASP, 5 runs (29 to 58 atoms): 394 to 1,347 s each on 16 vCPUs (AMD EPYC).", "rev-vdW-DF2 force constants of a molecule by finite differences in VASP, 8 runs (29 to 58 atoms): 1,790 to 2,518 s each on 16 vCPUs (AMD EPYC).", "single points on a molecule, up to r²SCAN+rVV10, in VASP, 2 runs (29 to 58 atoms): 359 to 1,117 s each on 16 vCPUs (AMD EPYC).", "single points on a molecule, up to PBE0, in VASP, 2 runs (29 to 58 atoms): 119 to 845 s each on 16 vCPUs (AMD EPYC)."]}